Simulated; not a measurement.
{"formula": "K2UTcO6", "space_group": "Fm-3m", "property": "band gap", "method": {"name": "HSE06, without phonons or spin–orbit coupling", "program": "dft", "known_error": "In our one test on a magnet of a 4d or 5d metal HSE06's gap was about 2 eV wider than the measured one, and in 44 magnetic insulators of 3d metals it missed by 0.7 eV on average."}, "notes": ["Whether the gap is direct is judged in the zone of the magnetic cell, which is twice as large as the crystal's primitive cell and folds its bands.", "Spin–orbit coupling, which is left out, may change this gap.", "The remaining notes are on the crystal's structure and ground state.", "r²SCAN can choose the wrong magnetic order, or give one to a crystal that really has none."], "structure": {"cell": {"a": 8.191}, "sites": [["K", "8c", 0.25, 0.25, 0.25], ["U", "4a", 0, 0, 0], ["Tc", "4b", 0.5, 0.5, 0.5], ["O", "24e", 0.2551, 0, 0]], "relaxed_in": "r²SCAN", "starting_structure": "a calculated one from the Alexandria database"}, "values": {"band_gap_eV": 1.85, "gap_type": "indirect", "least_direct_gap_eV": 2.14, "band_gap_with_spin_orbit_eV": null}, "ground_state": {"method": "r²SCAN", "program": "dft", "energy_above_hull_meV_per_atom": 0, "band_gap_eV": 0.62, "band_gap_with_spin_orbit_eV": 0.46, "magnetic_order": "antiferromagnetic"}, "notes_on_the_results": {"notes": ["HSE06 with spin–orbit coupling isn't set up here for magnets. The change that the coupling makes in r²SCAN would leave a gap of 1.69 eV, but what it does to this partly filled shell there needn't hold in HSE06."]}, "run_times": {"this_property": ["HSE06 single point (20 atoms, 32 k-points, spin-polarised): 1.9 min on 16 vCPUs (Intel Xeon)."]}}